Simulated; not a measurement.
{"formula": "Au3In2Sb", "space_group": "Cmcm", "property": "optical response and colour of a metal", "method": {"name": "r²SCAN", "program": "dft", "known_error": "In our tests on 21 metals, its reflectance near 633 nm missed the measured one by 4 percentage points in the median, but by 19 to 28 in copper, TiN and AuAl₂, and in an earlier test by 38 in VN."}, "notes": ["The spectrum is that of independent particles, without local fields or spin–orbit coupling. The free electrons' damping isn't calculated, but taken as 0.1 eV. The transitions between bands are smeared by 0.1 eV, and their lifetimes, which would smooth peaks and dips, are left out.", "A reflectance is a flat surface's at normal incidence, and the colour is that of its mirror reflection in daylight. They and ε are means over polarisations. The film is free-standing and has that mean ε, and the sunlight is AM1.5G. The sphere is far smaller than the wavelength, and a value for a range is a mean over photon energy.", "r²SCAN puts the filled d bands of Au too high, so any transitions from them begin too low, in a true metal by some tenths of an eV.", "The lowest plasmon is taken as the first energy at which ε₁ rises through zero with an ε₂ under 2, or under 5 if that zero is sharp. The strongest peak of energy loss can lie far higher. Over 8 eV ε₁ often grazes zero, so the plasmon can be many eV wide, and another zero could have counted. Its energy hasn't been tested against measurement."], "values": {"unscreened_plasma_energy_of_free_electrons_eV": 5.46, "least_unscreened_plasma_energy_over_polarisations_eV": 5.3, "polarisation_of_plasmon_and_onset": "none, as they are those of the mean ε", "lowest_plasmon_eV": 9.95, "interband_onset_eV": null, "reflectance_percent": {"450 nm": 72, "550 nm": 76, "633 nm": 77, "650 nm": 77}, "permittivity_at_633_nm": {"ε1": -22, "ε2": 21}, "interband_ε2": {"0.5 eV": 100, "0.75 eV": 71, "1 eV": 65, "1.25 eV": 52, "1.5 eV": 35, "2 eV": 20, "3 eV": 8.1, "5 eV": 4.2}, "plasmonic_quality_−ε1/ε2_at_633_nm": 1.0, "colour_CIELAB": {"L*": 90, "a*": -1, "b*": 3, "C*": 3}, "sunlight_absorbed_by_an_opaque_piece_percent": 23, "daylight_through_a_10_nm_film_percent": 20, "width_of_hyperbolic_range_eV": 0.0, "absorption_of_a_small_sphere_in_water_um2_per_um3": {"400 to 700 nm": 13, "700 to 1350 nm": 2.5}, "mean_interband_ε2_from_800_to_2500_nm": 62}, "structure": {"cell": {"a": 13.005, "b": 7.475, "c": 5.62}, "sites": [["Au", "4a", 0, 0, 0], ["Au", "8e", 0.3329, 0, 0], ["In", "8g", 0.1687, 0.1645, 0.25], ["Sb", "4c", 0, 0.6746, 0.25]], "relaxed_in": "r²SCAN", "starting_structure": "a calculated one from the Alexandria database"}, "ground_state": {"method": "r²SCAN", "program": "dft", "energy_above_hull_meV_per_atom": 4, "magnetic_order": "none"}, "notes_on_the_results": {"notes": ["The free electrons' plasma energy is 5.46 eV (5.4 along a, 5.3 along b and 5.7 along c). With the transitions between bands, the lowest plasmon lies at 9.95 eV, where the mean ε₁ rises through zero and ε₂, with the free electrons' part, is 1.7.", "The mean ε₂ of the transitions between bands is already over 1 at 0.3 eV, the lowest energy that is looked at, so no onset is given. A clear window, in which it stays under 1 just above the plasmon, is looked for only where the plasmon lies under 5 eV.", "At 633 nm, depending on the polarisation, it reflects 78% along a, 80% along b and 72% along c, a contrast of 8 points.", "The absorption of a small sphere of it in water has no strong, clear peak between 0.5 and 5 eV, but rises to 116 μm² per μm³ by 5 eV. The sphere's plasmon needs ε₁ near −3.5 and a small ε₂."]}, "run_times": {"this_property": ["r²SCAN single point with independent-particle optics (12 atoms, 252 k-points, 126-point k-mesh for the optics, 177 bands, k·p interpolation between the k-points): 1.9 min on 4 vCPUs (AMD EPYC)."]}}